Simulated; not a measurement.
{"formula": "Ca2CoRu3Ge4", "space_group": "P-4m2", "property": "magnetic moments under pressure", "method": {"name": "r²SCAN, from cells of slightly less and more volume with the shape and atoms relaxed, at 0 K", "program": "dft", "known_error": "In our tests of r²SCAN on three strongly magnetic metals, the net moment's fall with pressure was within 12% of the measured one in two of them, but three times too small in YFe₂, and in 29 crystals whose d ln m/d ln V was 1 or more, another meta-GGA found no magnetic order in half, and typically differed by a factor of two in the rest."}, "notes": ["The remaining notes are on the crystal's structure and ground state.", "r²SCAN puts the magnetic metals Cr, Fe and Co too low in energy beside many of their compounds, so one that has been made can seem unstable, most of all where that element is among its competing phases."], "caution": "The crystal's structure or ground state is in some doubt; see the notes after the results.", "values": {"log_moment_slope_with_log_volume": 9.41, "hydrostatic_bulk_modulus_GPa": 107}, "structure": {"cell": {"a": 4.161, "c": 10.157}, "sites": [["Ca", "2g", 0, 0.5, 0.2486], ["Co", "1a", 0, 0, 0], ["Ru", "1b", 0.5, 0.5, 0], ["Ru", "1c", 0.5, 0.5, 0.5], ["Ru", "1d", 0, 0, 0.5], ["Ge", "2g", 0, 0.5, 0.6214], ["Ge", "2g", 0, 0.5, 0.8839]], "relaxed_in": "r²SCAN", "starting_structure": "a calculated one, made by putting other elements into a structure from the Materials Project or the Crystallography Open Database and relaxing it with the learned potential PET-OMat"}, "ground_state": {"method": "r²SCAN", "program": "dft", "energy_above_hull_meV_per_atom": 15, "magnetic_order": "antiferromagnetic"}, "notes_on_the_results": {"notes": ["With 2% less and more volume (steps of 0.02 in ln V), and the shape and atoms relaxed, in the same magnetic order, the pressure changes by +2.25 and −2.01 GPa, which is a bulk modulus of 107 GPa. Each 1% of volume changes a by 0.30% and c by 0.40%.", "The integral of the spin density's size, which is 0.10 μB per atom, changes by −21.47% when squeezed and by +16.16% when stretched, so d ln m/d ln V is 9.41.", "The remaining notes are on the crystal's structure and ground state.", "Only some starts reach its moments, and DFT often gives such a metal moments that the real one lacks, so this one's may not be real."]}, "run_times": {"this_property": ["r²SCAN relaxation in a fixed cell, 10 runs (20 atoms, 270 k-points, spin-polarised): from 1.9 min (2 steps) to 3.3 min (4 steps) on 16 vCPUs (AMD EPYC), summing to 25 min."]}}